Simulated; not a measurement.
{"formula": "KAg2MnBr6", "space_group": "P1", "property": "magnetic ordering temperature, exchange couplings and magnons", "method": {"name": "r²SCAN+U+rVV10 (U = 1.7 eV on Mn) fit to collinear orders' energies, with a classical Monte Carlo", "program": "The DFT code and UppASD 6.0.2", "known_error": "On oxides and fluorides with a U it was mostly too low, and came within a quarter of the measured ordering temperature for 7 of 9 in our first test but only 1 of 11 in a second, where it gave 0.1 to 2 times the measured one, and it was far too high for a ferromagnetic iodide."}, "notes": ["The couplings are from the energies of collinear orders, with the relaxed crystal held. 16 runs were made, in cells of up to 40 atoms. The k-meshes have 20 to 40 points.", "The Curie–Weiss temperature is much rougher than an ordering temperature, and can have the wrong sign where couplings compete.", "A coupling's neighbours are the number of such pairs that an atom of its first site has, on average.", "With the same couplings, quantum spins S would have mean-field and Curie–Weiss temperatures (S + 1)/S times as large as these classical ones.", "With a U the couplings and magnons may still be too strong. Classical spins order too low, which can hide that in the temperature.", "The remaining notes are on the crystal's structure and ground state.", "In our tests on five chlorides and bromides, the gap in r²SCAN with a U was up to 1.5 eV too narrow.", "r²SCAN+U+rVV10 can choose the wrong magnetic order, or give one to a crystal that really has none."], "caution": "Some of these results are doubtful; see the notes after them.", "values": {"neel_temperature_K": 12, "mean_field_temperature_K": 39, "curie_weiss_temperature_K": -15, "model_keeps_the_order": true, "magnon_bandwidth_meV": 6.6, "fastest_magnon_speed_km_per_s": 4.4, "mean_spins_with_what_they_induce_μB": {"Mn": 4.0}, "chief_couplings": [{"pair": "Mn–Mn", "distance_Å": 6.74, "neighbours": 2, "spins": "parallel", "J_meV": 1.55}, {"pair": "Mn–Mn", "distance_Å": 6.76, "neighbours": 2, "spins": "opposed", "J_meV": 0.76}, {"pair": "Mn–Mn", "distance_Å": 7.1, "neighbours": 2, "spins": "opposed", "J_meV": -4.3}]}, "structure": {"cell": {"a": 6.742, "b": 6.757, "c": 7.882, "alpha": 83.61, "beta": 74.49, "gamma": 63.5}, "sites": [["K", "1a", 0, 0, 0], ["Ag", "1a", 0.142, 0.0445, 0.4964], ["Ag", "1a", 0.8046, 0.6947, 0.5025], ["Mn", "1a", 0.4777, 0.3615, 0.5002], ["Br", "1a", 0.1063, 0.3496, 0.7145], ["Br", "1a", 0.2039, 0.6931, 0.3112], ["Br", "1a", 0.4374, 0.6631, 0.7128], ["Br", "1a", 0.5197, 0.0647, 0.2843], ["Br", "1a", 0.7426, 0.0351, 0.6939], ["Br", "1a", 0.8409, 0.3926, 0.2865]], "relaxed_in": "r²SCAN+U+rVV10 (U = 1.7 eV on Mn)", "starting_structure": "a calculated one from the Alexandria database"}, "ground_state": {"method": "r²SCAN+U+rVV10", "program": "dft", "energy_above_hull_meV_per_atom": 51, "magnetic_order": "antiferromagnetic"}, "notes_on_the_results": {"notes": ["They are fitted to E = −Σ J e·e over pairs of unit vectors, so a positive J favours parallel spins. There are 5 couplings, out to 8.9 Å, which take in those of longer bonds. Of the couplings, 2 are too small to tell from none, and taken as none. The fit misses the energies by 0.39 meV per spin, where those energies span 12 meV per spin. So large a misfit could hide weak couplings that matter, so the results are rough.", "All of one atom's couplings add up to: Mn +10.2 meV. In such a sum each counts as positive where it favours this order. In the model, parallel spins lie 7.1 meV per spin above this order, with the structure held.", "In the model this order is stable against every small turn, so no spiral, canting or other order lies lower.", "In one direction its order has next to no stiffness, since its layers or chains are hardly coupled or since couplings cancel, and a lone layer or chain of such spins never quite orders. So the Monte Carlo's figure is only an estimate: the temperature at which the order spreads across the finite sample that was simulated, or across one of its layers. Whether and where the real crystal orders would depend on its anisotropy and on quantum fluctuations, which are left out.", "The magnons are from linear spin-wave theory without anisotropy. The long waves' speed in the slowest direction couldn't be settled.", "The remaining notes are on the crystal's structure and ground state.", "The crystal's relaxation moved far from the starting structure."]}, "run_times": {"this_property": ["r²SCAN+U+rVV10 single point, 16 runs (spin-polarised): from 19 s (20 atoms, 40 k-points) to 89 s (40 atoms, 20 k-points) on 16 vCPUs, summing to 12 min.", "UppASD, classical Heisenberg Monte Carlo temperature scan with the model's ground state and spin waves (2 spins and 6 couplings per cell, supercells of some thousands of spins): 24 s on 16 vCPUs (AMD EPYC).", "Together these used 3.4 vCPU-hours."]}}